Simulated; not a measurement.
{"formula": "Cd2FeGeO4", "space_group": "P1", "property": "lattice thermal conductivity", "of": {"temperature_K": 300}, "method": {"name": "the phonons' Boltzmann equation with three-phonon, four-phonon and isotope scattering but none by spins, and wave-like tunnelling between branches, on forces from r²SCAN+U", "program": "The DFT code, phono3py 4.13 and FourPhonon 1.3, with our own scripts for the force constants", "known_error": "In our test of r²SCAN near 300 K on 7 crystals with such strongly damped phonons, it was typically a factor of 1.4 from the measured value, and mostly too low. None of those was a metal or a magnet, or held hydrogen."}, "notes": ["The crystal is taken as perfectly ordered, and any mixing of its elements on one kind of site, as in a solid solution, would usually lower the conductivity, and greatly if their masses differ widely.", "The conductivity is a mean over directions, for the perfect lattice as it is at 0 K, whether or not that survives to this temperature.", "The force constants were fitted to the forces in 142 randomly displaced supercells, with Born charges found by perturbation theory with PBEsol+U, on the crystal as relaxed in that, with a U of 3.5 eV on Fe.", "The forces are those of the antiferromagnetic state that was calculated, at 0 K. Heat that the spins carry is left out, and so is their scattering of phonons. That scattering would lower the lattice's part, above all where the spins are disordered. In our test at 300 K, MnF₂, MnO and MnTe, and NiO and Fe₂O₃ with a U, came out at 0.7 to 1.4 times their measured conductivities, but Cr₂O₃ at 3.4 times.", "The strongest bonds set the cubic forces' share, which says little of a loosely held atom.", "The carriers' medians are weighted by the heat that each mode carries, and that of the free path needn't be the product of the other two. These medians follow whichever modes still carry the heat, so more scattering can raise them.", "Branches are counted from the lowest at each wavevector.", "The phonons' mesh has 1,331 wavevectors, and a listed mode's share of the heat is that of all its equivalent wavevectors together. The modes nearest Γ also stand for the longer waves that the mesh misses, so their shares, and those of the lowest frequencies, depend on the mesh. The four-phonon rates are sampled at random, so the lifetime and share of a mode that is scattered mostly that way can be far off.", "Tunnelling between branches is in the conductivity, and is left out of the shares of the heat and of the medians.", "An element's sites are numbered in the order in which the structure lists them.", "The heat capacity and the diffusivity too are the vibrations' alone.", "Wavevectors q are in the reciprocal axes of the conventional cell.", "The remaining notes are on the crystal's structure and ground state.", "In our tests on oxides, the gap in r²SCAN with a U missed measured ones by 0.5 eV on average, and was about as often too wide as too narrow.", "r²SCAN+U can choose the wrong magnetic order, or give one to a crystal that really has none."], "caution": "Some of these results are doubtful; see the notes after them.", "values": {"conductivity_W_per_m_K": 1.2, "conductivity_by_axis_W_per_m_K": {"a": 1.3, "b": 1.3, "c": 1.2}, "principal_conductivities_W_per_m_K": [1.1, 1.2, 1.4], "isotopically_pure_conductivity_W_per_m_K": 1.2, "conductivity_in_100_nm_grains_W_per_m_K": 1.1, "conductivity_by_axis_within_one_100_nm_grain_W_per_m_K": {"a": 1.2, "b": 1.1, "c": 1.1}, "frequency_below_which_heat_is_carried_in_100_nm_grains_cm-1": {"50%": 46, "90%": 187}, "percent_of_heat_by_the_lowest_three_branches_in_100_nm_grains": 69, "lattice_thermal_diffusivity_mm2_per_s": 0.48, "isochoric_heat_capacity_MJ_per_m3_K": 2.51, "heat_carriers": {"median_free_path_nm": 10, "median_speed_km_per_s": 2.2, "median_lifetime_ps": 4.0, "percent_of_heat_capacity_that_carries_half_the_heat": 0.58}, "frequency_below_which_heat_is_carried_cm-1": {"50%": 39, "90%": 166}, "percent_of_heat_by_frequency_cm-1": {"0 to 50": 61, "50 to 100": 18, "100 to 150": 9, "150 to 200": 5, "200 to 250": 2, "250 to 300": 1, "over 300": 5}, "percent_of_heat_by_branch": {"1": 25, "2": 27, "3": 22, "4": 2, "5": 2, "6": 2, "7 to 24": 20}, "modes_that_carry_the_most_heat": [{"branch": 3, "at": "q = (1/11, 0, 0)", "equivalent_wavevectors": 2, "frequency_cm-1": 32, "speed_km_per_s": 4.5, "lifetime_ps": 12, "percent_of_heat": 2.9}, {"branch": 1, "at": "q = (0, 1/11, 0)", "equivalent_wavevectors": 2, "frequency_cm-1": 15, "speed_km_per_s": 2.5, "lifetime_ps": 38, "percent_of_heat": 2.9}, {"branch": 3, "at": "q = (1/11, 1/11, 1/11)", "equivalent_wavevectors": 2, "frequency_cm-1": 39, "speed_km_per_s": 5.2, "lifetime_ps": 7.7, "percent_of_heat": 2.5}, {"branch": 2, "at": "q = (0, 0, 1/11)", "equivalent_wavevectors": 2, "frequency_cm-1": 17, "speed_km_per_s": 2.5, "lifetime_ps": 34, "percent_of_heat": 2.5}, {"branch": 1, "at": "q = (1/11, 0, 1/11)", "equivalent_wavevectors": 2, "frequency_cm-1": 20, "speed_km_per_s": 2.9, "lifetime_ps": 24, "percent_of_heat": 2.3}, {"branch": 3, "at": "q = (1/11, 0, 1/11)", "equivalent_wavevectors": 2, "frequency_cm-1": 35, "speed_km_per_s": 4.3, "lifetime_ps": 8.5, "percent_of_heat": 1.8}, {"branch": 2, "at": "q = (1/11, 0, 0)", "equivalent_wavevectors": 2, "frequency_cm-1": 16, "speed_km_per_s": 2.5, "lifetime_ps": 22, "percent_of_heat": 1.6}, {"branch": 3, "at": "q = (0, 1/11, 0)", "equivalent_wavevectors": 2, "frequency_cm-1": 32, "speed_km_per_s": 4.7, "lifetime_ps": 5.4, "percent_of_heat": 1.4}], "heat_capacity_weighted_anharmonic_linewidth_percent_of_frequency": 7.3, "cubic_forces_at_classical_thermal_displacements_percent_of_harmonic": 19, "four_phonon_percent_of_heat_carrying_phonons_scattering": 19, "tunnelling_percent_of_conductivity": 30}, "structure": {"cell": {"a": 5.121, "b": 5.21, "c": 5.386, "alpha": 64.24, "beta": 65.43, "gamma": 61.68}, "sites": [["Cd", "1a", 0, 0, 0], ["Cd", "1a", 0.213, 0.2182, 0.2254], ["Fe", "1a", 0.8024, 0.6492, 0.8142], ["Ge", "1a", 0.5069, 0.4673, 0.5311], ["O", "1a", 0.1727, 0.4789, 0.4968], ["O", "1a", 0.4034, 0.6246, 0.8064], ["O", "1a", 0.6597, 0.7136, 0.2064], ["O", "1a", 0.7823, 0.1005, 0.6288]], "relaxed_in": "r²SCAN+U (U = 2.5 eV on Fe)", "starting_structure": "a calculated one from the Alexandria database"}, "ground_state": {"method": "r²SCAN+U", "program": "dft", "energy_above_hull_meV_per_atom": 158, "magnetic_order": "antiferromagnetic"}, "notes_on_the_results": {"notes": ["The direction of the lowest principal value lies 37° from the normal to a and b.", "The conductivity would be 19% higher without four-phonon scattering, and unchanged in the relaxation-time approximation.", "Our own correction for the longest sound waves, which phono3py's mesh samples poorly, gives 11% of the conductivity.", "The grains' walls are taken to scatter every phonon. The conductivity in grains includes 0.36 W/(m K) of tunnelling, which was calculated again with the walls' scattering added to the modes' widths. The values by axis within one grain include tunnelling.", "Tunnelling isn't calculated again for the mean values without four-phonon scattering and with one isotope of each element, but is held at 0.36 W/(m K).", "By the fitted force constants, the lowest optical mode at Γ is 71 cm⁻¹, with 84% of its kinetic energy on Cd (70% on Cd1 and 14% on Cd2); and the lowest mode of the waves that double the cell, at q = (0, 1/2, 1/2), is 35 cm⁻¹, with 90% of its kinetic energy on Cd (65% on Cd1 and 25% on Cd2). Under 40 cm⁻¹ the fit can be off by tens of cm⁻¹, and can hide a weak instability. A mode can be low because its atoms are heavy, so these shares needn't show which atom is held most loosely.", "At 300 K its phonons are strongly damped. Heat then also shifts their frequencies, which is left out, and can change the value by a third or more.", "A separate calculation of its harmonic spectrum, by frozen waves, found no imaginary mode at its own wavevectors."]}, "run_times": {"this_property": ["Drawing of randomly displaced supercells: 3 s on 4 vCPUs (AMD EPYC).", "r²SCAN+U single point, 146 runs (spin-polarised): from 29 s (48 atoms, 2×2×2 k-mesh) to 9.3 min (80 atoms, 12 k-points) on 16 vCPUs, summing to 4.4 h.", "PBEsol+U single point, 4 runs (16 atoms, spin-polarised): from 25 s (24 k-points, light settings) to 60 s (48 k-points) on 4 vCPUs (Intel Xeon), summing to 2.6 min.", "PBEsol+U single point, 2 runs (16 atoms, spin-polarised): 39 s (192 k-points) and 1.8 min (196 k-points) on 16 vCPUs (Intel Xeon).", "PBEsol+U search for the lowest filling of the orbitals, 2 runs (16 atoms, 18 k-points, spin-polarised, light settings): 28 to 55 s each on 4 vCPUs (Intel Xeon).", "PBEsol+U relaxation (16 atoms, 90 k-points, spin-polarised, 8 steps): 37 s on 16 vCPUs (Intel Xeon).", "PBEsol+U single point with band energies, 2 runs (16 atoms, 196 k-points, spin-polarised): 24 s (bands at 29 k-points) and 2.9 min (bands at 305 k-points) on 16 vCPUs.", "PBEsol+U DFPT permittivity and Born charges with their ground state (16 atoms, 108 k-points, further k-points of its own for the field's response, spin-polarised): 3.9 min on 16 vCPUs (Intel Xeon).", "phono3py and FourPhonon, phonon Boltzmann transport with three-phonon scattering and randomly sampled four-phonon processes, after a fit of force constants to given forces (8 atoms, 1,331 three-phonon q-points): 12 min on 16 vCPUs (Intel Xeon).", "Together these used 77 vCPU-hours."]}}